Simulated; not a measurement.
{"formula": "Ca2B6O11", "space_group": "P2_1/c", "property": "point defect", "of": {"defect": "interstitial Ca"}, "method": {"name": "HSE06 supercell at one k-point, with the atoms held where r²SCAN left them after a search in PBEsol, and corrected for its size", "program": "VASP 6.6.1, with our DFT code for the band gap and the permittivities, and pydefect 0.10.1 for the correction"}, "notes": ["Charges from +2 to −4 were calculated, in a supercell of 76 atoms whose images lie 8.6 Å apart. There, at one mean-value k-point, away from Γ, VASP relaxed 15 defect structures with PBEsol, and then, with r²SCAN, the best at each charge that the defect held. A relaxation stops, often at its first step in the second functional, once it is predicted to gain under 4 meV more in the first or 8 meV in the second, and that gain is counted. One that runs out of steps may have up to 50 meV left. The size correction (after Kumagai and Oba) uses a static permittivity of 6.6 to 7.3 by axis.", "Only its likeliest places were calculated, so a lower one may have been missed. Only the nearest neighbours are listed, so longer bonds may be left out.", "The remaining notes are on the crystal's structure and ground state.", "The gap in r²SCAN is typically 20 to 30% too narrow, by our tests."], "caution": "Some of these results are doubtful; see the notes after them.", "values": {"host_band_gap_eV": 7.52, "stable_charges": null, "transition_levels": [{"charges": "+2/+1", "above_valence_band_eV": 5.01, "below_conduction_band_eV": 2.51}, {"charges": "+1/0", "above_valence_band_eV": 5.58, "below_conduction_band_eV": 1.95}]}, "structure": {"cell": {"a": 8.568, "b": 10.724, "c": 8.631, "beta": 111.31}, "sites": [["Ca", "4e", 0.0251, 0.0085, 0.2814], ["Ca", "4e", 0.4157, 0.1615, 0.6406], ["B", "4e", 0.0092, 0.2495, 0.9881], ["B", "4e", 0.196, 0.237, 0.3073], ["B", "4e", 0.24, 0.6157, 0.6212], ["B", "4e", 0.2852, 0.6554, 0.1006], ["B", "4e", 0.287, 0.0635, 0.9599], ["B", "4e", 0.4163, 0.08, 0.267], ["O", "4e", 0.0709, 0.1988, 0.1543], ["O", "4e", 0.0803, 0.6527, 0.6261], ["O", "4e", 0.1142, 0.6351, 0.0287], ["O", "4e", 0.1437, 0.195, 0.4448], ["O", "4e", 0.2199, 0.5506, 0.463], ["O", "4e", 0.2239, 0.1241, 0.8075], ["O", "4e", 0.326, 0.5352, 0.7647], ["O", "4e", 0.3458, 0.7264, 0.6376], ["O", "4e", 0.362, 0.1803, 0.3462], ["O", "4e", 0.3983, 0.5582, 0.1378], ["O", "4e", 0.3997, 0.1189, 0.0959]], "relaxed_in": "r²SCAN", "starting_structure": "a calculated one from the Materials Project"}, "ground_state": {"method": "r²SCAN", "program": "our DFT code", "energy_above_hull_meV_per_atom": 0, "magnetic_order": "none"}, "notes_on_the_results": {"notes": ["VASP then ran HSE06 on seven of the defect's structures and on the perfect cell, with the atoms held. Those are the states that were stable in r²SCAN or might become so, and the hybrid hasn't tested any other charge. The valence-band top is the perfect cell's highest level, moved by r²SCAN's step from its k-point to the true top, and the gap of 7.5 eV is HSE06's by our DFT code.", "The study in r²SCAN has these doubts. The closed shell at a charge of −2 came out unstable beside a stable open one, from whose structure it wasn't started. So a lower form or spin of it may have been missed, and its energy and levels aren't settled. A charge more negative than 0 would be unusual for this defect, and isn't counted. Whether a charge more negative than −2 is stable isn't known, since that turns on an energy that this method can't give. The hybrid ran only on its structures, so a level beside a charge of −2 and −3 isn't settled here either.", "As the Fermi level rises through the gap, the defect's charge seems to go from +2 to +1, then 0, then −3. (+2/+1) lies 5.01 eV above the valence-band top and 2.51 eV below the conduction-band bottom. (+1/0) lies 5.58 eV above the valence-band top and 1.95 eV below the conduction-band bottom. (0/−3) isn't settled, and came out 6.33 eV above the valence-band top and 1.19 eV below the conduction-band bottom. It takes more than one electron at once (negative U), and there the charge −1 lies 0.06 eV higher and −2 lies 0.44 eV higher.", "Counting from the valence-band top, the study from r²SCAN's energies, in the same gap, has (+2/+1) at 4.88 eV; (+1/0) at 5.55 eV; (0/−3) at 6.28 eV. Not all of that study's levels are settled.", "At a charge of +2, it has 7 O at 2.25 to 2.69 Å and 3 B at 2.58 to 2.71 Å. At a charge of +1, with one unpaired electron and 66% of the atoms' spin on one B and one Ca, it has 7 O at 2.30 to 2.75 Å and 3 B at 2.51 to 2.65 Å. At a charge of 0, it has 8 O at 2.33 to 2.84 Å and 4 B at 2.40 to 2.83 Å. At a charge of −3, with one unpaired electron and 43% of the atoms' spin on one B, it has 4 O at 2.26 to 2.49 Å and 2 B at 2.39 to 2.56 Å, and 2 B atoms have moved 0.8 to 0.9 Å off their sites.", "At a charge of −4 at least one starting structure didn't settle, or rearranged the whole cell, and is left out. At a charge of −3 the defect has more electrons than its kind usually holds. The extra electrons may be trapped on the host's atoms beside it, and no run shows whether they would be lower if trapped far away.", "HSE06 often makes so wide a gap too narrow, by a few tenths of an eV or, in the widest, by over 2 eV, so levels may lie further from one edge or both than is given, and one just inside the true gap may be missed."], "on_the_method": {"known_error": "This sort of defect wasn't checked systematically, but donors' levels deeper than 0.1 eV were 0.3 eV from measured ones on average, and anion vacancies' 0.5 eV."}}, "run_times": {"this_property": ["Our DFT code, r²SCAN single point (76 atoms, 16 k-points): 23 s on 16 vCPUs (Intel Xeon).", "Our DFT code, HSE06 single point (76 atoms, 8 k-points): 2.4 min on 32 vCPUs (Intel Xeon).", "Our DFT code, r²SCAN single point with band energies (76 atoms, 36 k-points, bands at 4 k-points): 23 s on 16 vCPUs (Intel Xeon).", "Our DFT code, r²SCAN DFPT Γ-point phonons, permittivity and Born charges with their ground state (76 atoms, 16 k-points, further k-points of its own for the field's response): 12 min on 16 vCPUs (Intel Xeon).", "pydefect, finite-size charge corrections, 25 runs: 2 to 3 s each on 4 vCPUs, summing to 59 s.", "Its runs, timed or not, include those on the perfect crystal, and the semilocal search for the defect's structures."]}}